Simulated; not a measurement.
{"step": "ZrBr4* + Al* → ZrBr3* + AlBr*", "face": "D0₂₃-ZrAl₃(110)", "about": "Part of a network of reactions for the thermal atomic layer deposition of ZrAl3 on itself. The slab was cut from the crystal at rev-vdW-DF2's lattice (a = 4.007, c = 17.296 Å), and is 8.6 Å thick, with its lowest 57% of atoms held and Al outermost. In rev-vdW-DF2 it had the lowest surface energy of 26 endings of 5 low-index faces that aren't polar, each in its smallest cell, at chemical potentials midway between those of the film's equilibria with its two neighbouring solids. In rev-vdW-DF2's tests of this slab with Cl, CO and an adatom, a finer k-mesh than the energies' moved an energy of adsorption by up to 0.03 eV (1.9%), a wider cell (where the site was the same) by 0.01 eV (0.7%), and more held layers by 0.05 eV (3.6%), where the percentages are of those energies' mean size. The film is taken to be this form of the crystal, though it may grow in another, or be amorphous.", "method": "Plane-wave PAW DFT in our DFT code. rev-vdW-DF2 made the structures and vibrations, from starts that learned potentials proposed, and r²SCAN+rVV10, optB88-vdW and RPBE are single points on those structures. optB88-vdW is close kin to rev-vdW-DF2, so their agreement shows little, and RPBE has no dispersion, so it binds large fragments too weakly. A star marks what is adsorbed. Each fragment is alone in its cell on a clean face, where a film that grows is crowded and rough. Energies are electronic, with no zero-point energy unless they say so. The slab is Al66Zr18, with its lowest 48 atoms held, in a cell of 1.47 nm² by 25 Å, with a dipole correction. Its k-mesh is 2×2 shifted for structures and 3×3 shifted for energies, which are extrapolated from a Gaussian smearing of 0.2 eV. Each energy had a search for lower electronic states. rev-vdW-DF2's also tested for a magnet, and the other methods have spin only where it found one. Wavenumbers are with the slab held still, so by the reduced mass the stretch of a bond to one of its atoms is too low, by up to about half where that atom is much the lighter. Reactants and products are each at their lowest found, and apart, from runs that aren't among those timed here. For a metal complex that any cycle doses, a whole silane, H2, O2, O3 and N2O, that is only among the forms in which it lands from the gas. Atoms count as bonded within 1.22 times the sum of their covalent radii plus 0.1 Å, and hollows of different stacking aren't told apart.", "search": "The learned potential PET-MAD began 18 scans and 40 guesses with the bonds half made, and refined the lowest, which it also tried at 24 other places. Another learned potential climbed from 32 copies of the lowest tops. DFT tried 4 of the lowest paths, and a lower one may exist. Moves between sites and conformers are taken to be faster than the step. One calculator jumped between all these structures, which is the likely cause of any warning on its trajectory's energy.", "known_errors": ["Against 15 barriers of small molecules on Ru, Rh, Ir and NiAl, derived from measurements (three are those of functionals that match molecular beams, one of them RPBE), the mean absolute error was 0.41 eV (46% of the mean size) in rev-vdW-DF2, 0.50 (55%) in r²SCAN+rVV10, 0.35 (39%) in optB88-vdW and 0.16 (18%) in RPBE. On average rev-vdW-DF2 put the 7 from the gas 0.56 eV (77%) too low, the 5 splittings on the surface 0.29 eV (31%) too low and the 3 recombinations 0.28 eV (22%) too high. In rev-vdW-DF2, 29 differences between them of over 0.2 eV (0.87 on average) were 58% off, and 86% had the right sign. So rev-vdW-DF2 missed our pass mark (0.2 eV and 25%, with differences under 50% off and 85% right in sign). RPBE met it. Trends between faces are barely tested. No measured case had a halogen, a precursor or a large ligand, or was on Mo or a silicide.", "In all 26 whole reactions that were checked against tabulated enthalpies (of metal halides, carbonyls and RuO₄), all four methods put the way from the gaseous precursor to the film too far uphill, by a mean 1.6 to 1.9 eV a molecule (47% to 57% of the mean size). Their spread doesn't show this error, and how it's shared among the steps is unknown.", "A random 162 steps were searched again on PET-MAD alone, about three times as hard and from another seed. In rev-vdW-DF2 its top was over 0.1 eV lower (about 14% of a typical barrier) in 24, and that much higher in 11. Only 10 of the lower ones were converged saddles that lead to the products, and those were at most 0.5 eV lower.", "As a test of the program alone, VASP made r²SCAN+rVV10 single points on the same structures for 1099 steps of smaller fragments without spin. Its barriers differed from our DFT code's by a mean 0.004 eV (0.6% of their mean size), and by at most 0.03."], "outcome": "The top is a saddle that was converged on DFT's forces, with a negative curvature along its mode. DFT relaxations from its two sides gave the structures before and after it. Those could stop at 0.05 eV/Å, so either may be a shelf and no true minimum. It's the highest point of a path of several stages, not all of which DFT followed.", "top_above_the_reactants_eV": {"rev-vdW-DF2": 0.91, "r²SCAN+rVV10": 1.03, "optB88-vdW": 0.94, "RPBE": 0.85, "range": "0.18 eV, 19% of their mean size (0.12 eV without RPBE)"}, "reaction_energy_eV": {"rev-vdW-DF2": 0.71, "r²SCAN+rVV10": 0.74, "optB88-vdW": 0.7, "RPBE": 0.47, "range": "0.27 eV, 41% of their mean size (0.04 eV without RPBE)", "signs": "agree"}, "rates": {"about": "By transition-state theory, at kT/h over the highest in free energy of the top and the two sides, with no tunnelling, diffusion or count of equivalent paths. Where two fragments meet, a constant is per site, and is to be multiplied by both coverages. The adsorbate's atoms vibrate harmonically on a rigid slab, with imaginary modes and those under 50 cm⁻¹ raised to that, which understates the entropy of what is loosely bound.", "°C": [200, 300, 400], "forward": {"rev-vdW-DF2_zero_point_change_to_the_top_eV": -0.01, "rev-vdW-DF2_prefactor_over_the_top_at_300_°C_per_s": "6.1e+12", "log10_rate_constant_per_s": {"rev-vdW-DF2": [3.1, 4.8, 6.0], "r²SCAN+rVV10": [1.9, 3.8, 5.1], "optB88-vdW": [2.8, 4.6, 5.8], "RPBE": [3.8, 5.4, 6.5], "range": [1.9, 1.6, 1.4], "range_without_RPBE": [1.2, 1.0, 0.9]}}, "backward": {"rev-vdW-DF2_zero_point_change_to_the_top_eV": -0.01, "rev-vdW-DF2_prefactor_over_the_top_at_300_°C_per_s": "1.1e+12", "log10_rate_constant_per_s": {"rev-vdW-DF2": [9.9, 10.3, 10.6], "r²SCAN+rVV10": [9.0, 9.6, 9.9], "optB88-vdW": [9.6, 10.0, 10.3], "RPBE": [8.2, 8.9, 9.3], "range": [1.7, 1.4, 1.3], "range_without_RPBE": [0.9, 0.7, 0.7]}}}, "in_rev-vdW-DF2": {"apart": {"ZrBr4*": "Zr to 4 Al and 1 Zr; Br to 1 Al (×4)", "Al*": "Al to 5 Al", "AlBr*": "Al to 5 Al", "ZrBr3*": "Zr to 4 Al and 1 Zr; Br to 1 Al (×3)"}, "along_the_path": {"before": {"eV_against_the_top_on_the_structures_mesh": -0.16, "parting_Zr1–Br4_Å": 2.79, "forming_Br4–Al6_Å": 2.5, "bonded": "Zr to 5 Al; Br to 1 Al (×3); Al to 2 Al and 1 Zr"}, "top": {"eV_against_the_top_on_the_structures_mesh": 0.0, "parting_Zr1–Br4_Å": 3.49, "forming_Br4–Al6_Å": 2.36, "bonded": "Zr to 5 Al; Br to 1 Al (×3); Al to 3 Al and 1 Zr"}, "after": {"eV_against_the_top_on_the_structures_mesh": -0.56, "parting_Zr1–Br4_Å": 4.91, "forming_Br4–Al6_Å": 2.42, "bonded": "Zr to 5 Al; Br to 1 Al (×3); Al to 2 Al and 1 Zr"}}, "at_the_top": {"bonds_to_the_slab_Å": {"Zr1–Al(s)": [2.79, 2.9, 2.96, 3.07, 3.09], "Br2–Al(s)": [2.56], "Br3–Al(s)": [2.66], "Br5–Al(s)": [2.57], "Al6–Zr(s)": [2.72], "Al6–Al(s)": [2.86, 2.98, 3.01]}, "own_bonds_Å": {"Zr1–Br2": 2.78, "Zr1–Br3": 2.83, "Zr1–Br5": 2.71, "Zr1–Al6": 2.96, "Br3–Al6": 2.72, "Br4–Al6": 2.36}, "bader_charge_e": -1.04, "bader_charges_e": {"Zr1": 1.27, "Br2": -0.72, "Br3": -0.74, "Br4": -0.74, "Br5": -0.71, "Al6": 0.6}, "work_function_eV": {"clean": 4.21, "with_it": 4.65}, "d_band_centre_of_the_bonded_atoms_when_clean_eV": 1.24, "largest_move_of_a_slab_atom_Å": 0.29, "wavenumbers_cm-1": "64i 28 36 45 52 68 80 88 95 97 106 114 131 170 183 185 211 369", "structure_Å": "Zr1 0.00 0.00 1.38; Br2 0.02 2.61 2.35; Br3 -2.64 0.28 2.38; Br4 -1.02 -2.69 3.35; Br5 2.36 -0.33 2.66; Al6 -2.04 -2.14 1.30; Al(s) 0.08 0.06 -1.40; Al(s) 0.64 -2.50 0.06; Al(s) 2.64 -0.45 0.11; Al(s) -0.50 2.63 -0.16; Al(s) -2.52 0.63 -0.26; Zr(s) -1.87 -2.03 -1.42; Al(s) -1.38 -4.61 0.03; Al(s) -4.52 -1.50 -0.28"}}, "run_times": ["a search for a fragment's poses with the learned potential PET-MAD (89 atoms): 825 s on 16 vCPUs (Intel Xeon).", "a search for a step's saddles with the learned potential PET-MAD (90 atoms): 1,425 s on 16 vCPUs (Intel Xeon).", "rev-vdW-DF2 search for a saddle and its ends in our DFT code, with the learned potential PET-MAD choosing the steps, 2 runs (90 atoms): 289 to 1,681 s each on 16 vCPUs (AMD EPYC, Intel Xeon).", "rev-vdW-DF2 relaxation of a slab in our DFT code (84 atoms): 34 s on 16 vCPUs (Intel Xeon).", "rev-vdW-DF2 single point on a slab in our DFT code, with a search for lower electronic states, 3 runs (84 to 90 atoms): 63 to 508 s each on 16 vCPUs (AMD EPYC, Intel Xeon).", "r²SCAN+rVV10 single point on a slab in our DFT code, with a search for lower electronic states, 2 runs (84 to 90 atoms): 99 to 184 s each on 16 vCPUs (AMD EPYC).", "optB88-vdW single point on a slab in our DFT code, with a search for lower electronic states, 2 runs (84 to 90 atoms): 45 to 56 s each on 16 vCPUs (AMD EPYC).", "RPBE single point on a slab in our DFT code, with a search for lower electronic states, 2 runs (84 to 90 atoms): 31 to 106 s each on 16 vCPUs (AMD EPYC, Intel Xeon).", "searches for saddles and their ends with a learned potential, and not DFT (90 atoms): 18 s on one shared H100.", "rev-vdW-DF2 force constants of an adsorbate by finite differences in our DFT code (90 atoms): 1,213 s on 16 vCPUs (Intel Xeon)."]}